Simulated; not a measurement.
{"formula": "Cs3IO5", "space_group": "Cmcm", "property": "point defect", "of": {"defect": "Cs vacancy", "site": ["Cs", "4c", 0, 0.2008, 0.25]}, "method": {"name": "r²SCAN supercell at one k-point, searched from several starting structures in PBEsol, corrected for its size, and set against HSE06's band edges", "program": "VASP 6.6.1, with our DFT code for the band edges and the permittivity, and pydefect 0.10.1 for the correction"}, "notes": ["The remaining notes are on the crystal's structure and ground state.", "The gap in r²SCAN is typically 20 to 30% too narrow, by our tests."], "caution": "Some of these results are doubtful; see the notes after them.", "structure": {"cell": {"a": 9.696, "b": 8.817, "c": 9.321}, "sites": [["Cs", "4c", 0, 0.2008, 0.25], ["Cs", "8e", 0.2711, 0, 0], ["I", "4c", 0, 0.7415, 0.25], ["O", "4c", 0, 0.5339, 0.25], ["O", "8f", 0, 0.1685, 0.5722], ["O", "8g", 0.1921, 0.7481, 0.25]], "relaxed_in": "r²SCAN", "starting_structure": "a calculated one from the Materials Cloud three-dimensional crystals database, as copied in the data set Massive Atomic Diversity"}, "values": {"stable_charges": null, "transition_levels": null, "formation_energy_with_fermi_level_at_valence_band_top_eV": null, "formation_energy_with_fermi_level_in_mid_gap_eV": null}, "ground_state": {"method": "r²SCAN", "program": "our DFT code", "energy_above_hull_meV_per_atom": 0, "magnetic_order": "none"}, "notes_on_the_results": {"notes": ["Charges from +1 to −1 were calculated, in a supercell of 54 atoms whose images lie 9.7 Å apart. There, at one mean-value k-point, away from Γ, VASP relaxed seven defect structures with PBEsol, and then, with r²SCAN, the best at each charge that the defect held. A relaxation stops, often at its first step in the second functional, once it is predicted to gain under 4 meV more in the first or 8 meV in the second, and that gain is counted. One that runs out of steps may have up to 50 meV left. The size correction (after Kumagai and Oba) uses a static permittivity of 7.9 to 9.3 by axis. Of two sites it is on the one that is lowest at a charge of −1, by 0.43 eV in PBEsol. Its other charges were started only there, and on another site its levels may differ.", "The band edges are HSE06's, by our DFT code, 4.0 eV apart. Aligned by the mean electrostatic potential, HSE06's valence-band top lies 0.86 eV below r²SCAN's, and its conduction-band bottom 0.34 eV above r²SCAN's, whose gap is 2.77 eV with the supercell's settings. These values leave out spin–orbit coupling, which hardly changes the ground state's gap. Unless it is said below, a deep level stays put while those edges move, so its depth changes by that edge's shift.", "The defect's levels aren't settled, since at a charge of +1 a run didn't finish or didn't settle.", "The study goes on without counting those runs of the defect, so none of the numbers below is settled. That leaves no calculated state at a charge of +1, though one there may be stable. It may lie far lower, so any formation energy below may be far too high, and any charge beyond those that were calculated is a guess. As the Fermi level rises through the gap, the defect's charge goes from 0 to −1. (0/−1) lies 1.43 eV above the valence-band top and 2.55 eV below the conduction-band bottom: its hole traps itself on a pair of O that were 2.59 Å apart. That comes from the closed shell's own orbital, counted from the band edge, which avoids the self-interaction that spreads such a carrier. This level moves with that edge, so HSE06's shift is no part of its depth.", "At a charge of −1, its 5 nearest O (at first 2.94 to 3.02 Å away) move by up to 0.4 Å outwards. At a charge of 0 the defect has the trapped hole. It is shared by two O, which close from 2.59 to 2.27 Å and hold 49% and 40% of its orbital.", "Formation energy, not settled: 1.49 eV with the Fermi level in mid-gap (2.05 eV at the valence-band top and −0.50 eV at the conduction-band bottom), with a chemical potential, counted from the element at 0 K, of −1.61 eV for Cs, in equilibrium with solid Cs₅IO₆ (structure by analogy) and solid CsI from the Materials Project. By these energies the crystal can't form from I₂ and O₂ at 1000 K and 1 bar (−1.06 eV for I and −1.10 eV for O), so the growth that needs the least of those gases is taken, whether or not it is the best. Where the energy is below zero, the defect would form until it had moved the Fermi level.", "At a charge of 0 the defect can capture an electron from the conduction-band bottom, which frees 2.55 eV. Its luminescence isn't settled, since its levels aren't, so these numbers are only for information. The atoms then move, by 7.3 amu^½ Å in mass-weighted distance, and give 1.28 eV to phonons, so the emission peaks at 1.27 eV. Of that relaxation, 0.38 eV is the correction for the cell's size, mostly for the ions' polarisation beyond it. The motion and its forces are only those within the cell. By the forces that set off that motion, the phonons' mean energy is 56 meV, and so the Huang–Rhys factor is 23. That makes the band 0.63 eV wide at half its height in the cold, and 0.71 eV at 300 K. The two states' parabolas cross 0.32 eV up, which is the classical barrier to capture without light. Any error in HSE06's gap passes into these energies.", "At a charge of +1 at least one starting structure didn't settle, or rearranged the whole cell, and is left out."], "on_the_method": {"known_error": "This sort of defect wasn't checked systematically, but donors' levels deeper than 0.1 eV were 0.4 eV from measured ones on average, and anion vacancies' 0.6 eV; formation energies were 0.5 eV off for Schottky and Frenkel pairs, nearly all in halides, and a like calculation of neutral oxygen vacancies was 0.8 eV off."}}, "run_times": {"this_property": ["Our DFT code, r²SCAN single point (18 atoms, 32 k-points): 17 s on 4 vCPUs (AMD EPYC).", "Our DFT code, HSE06 single point (18 atoms, 32 k-points): 71 s on 16 vCPUs (AMD EPYC).", "Our DFT code, r²SCAN single point with band energies (18 atoms, 64 k-points, bands at 4 k-points): 28 s on 4 vCPUs (AMD EPYC).", "Our DFT code, r²SCAN DFPT Γ-point phonons, permittivity and Born charges with their ground state (18 atoms, 36 k-points, further k-points of its own for the field's response): 55 s on 16 vCPUs (Intel Xeon).", "pydefect, finite-size charge corrections, 14 runs: 2 to 4 s each on 4 vCPUs (AMD EPYC), summing to 40 s.", "Its runs, timed or not, include those on the perfect crystal, and any on an element, but not those behind its hull of competing phases."]}}